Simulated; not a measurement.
{"formula": "Ba3SrU2O9", "space_group": "C2", "property": "magnetic ground state among collinear orders", "method": {"name": "r²SCAN+U (U = 1 eV on uranium)", "program": "dft", "known_error": "On oxides and halides of Ce and uranium we have tested it on only two measured magnets, which are too few to give its error."}, "notes": ["The moments are spins alone, and a site's is that within a sphere whose radius is about 0.4 of its atom's shortest bond.", "A label such as O3 counts that element's sites, in the structure's order.", "The values with spin–orbit coupling rest on a further run, with no atom moved and the spins started along c. All the others leave it out. A small change in an actinide's spin doesn't show that the coupling matters little.", "The moments on uranium are the spins alone, without the orbital moment, which opposes the spin and is usually as large or larger. The real moments on uranium, and their order, may be quite different, or they may vanish.", "In our tests on UO₂, CeO₂ and CeF₃, the gap in r²SCAN+U was about 1 to 3 eV too narrow (against the measured gaps in Chen and Kaltsoyannis, J. Phys. Chem. C 126, 11426, 2022; Lukens et al., Chemical Science, 2023; and Itoh et al., Journal of Luminescence, 2009).", "With spin–orbit coupling a gap in r²SCAN+U is usually too narrow, so it needn't be nearer the real one than the gap without."], "caution": "Some of these results are doubtful; see the notes after them.", "structure": {"cell": {"a": 10.698, "b": 6.29, "c": 7.72, "beta": 90.43}, "sites": [["Ba", "2a", 0, 0, 0], ["Ba", "4c", 0.1605, 0.4847, 0.66], ["Sr", "2b", 0, 0.9778, 0.5], ["U", "4c", 0.1705, 0.4892, 0.1616], ["O", "2a", 0, 0.568, 0], ["O", "4c", 0.0668, 0.2617, 0.3013], ["O", "4c", 0.131, 0.717, 0.3501], ["O", "4c", 0.1638, 0.9018, 0.7151], ["O", "4c", 0.2168, 0.2432, 0.9675]], "relaxed_in": "r²SCAN+U (U = 1 eV on uranium)", "starting_structure": "a guess, made by putting other elements into another crystal's structure, and relaxing or resizing it with learned potentials"}, "values": {"magnetic_order": "antiferromagnetic", "kind_of_order_is_decided_in_this_method": true, "net_moment_μB_per_formula_unit": 0.0, "site_moments_μB": {"U": [0.88, -0.88], "O3": [0.03, -0.03]}, "with_spin_orbit": {"sizes_of_spin_moments_μB": {"U": 0.82}}, "without_it_on_the_same_k_points": {"sizes_of_spin_moments_μB": {"U": 0.88}}, "list_of_orders": [{"order": "the ground state's order (spins opposed in all of the U–U pairs at 4.37 Å, all at 4.40 Å, none at 6.29 Å and all at 6.32 Å)", "energy_meV_per_magnetic_atom": -5.3}, {"order": "spins opposed in all of the U–U pairs at 4.37 Å, all at 4.40 Å, none at 6.29 Å and none at 6.32 Å", "energy_meV_per_magnetic_atom": -5.3}, {"order": "spins opposed in half of the U–U pairs at 4.37 Å, all at 4.40 Å, all at 6.29 Å and half at 6.32 Å", "energy_meV_per_magnetic_atom": -3.6}, {"order": "spins opposed in all of the U–U pairs at 4.37 Å, none at 4.40 Å, none at 6.29 Å and none at 6.32 Å", "energy_meV_per_magnetic_atom": -3.5}, {"order": "parallel spins", "energy_meV_per_magnetic_atom": 0}]}, "ground_state": {"method": "r²SCAN+U", "program": "dft", "energy_above_hull_meV_per_atom": 0}, "notes_on_the_results": {"notes": ["By their coarse meshes of k-points, the list's energies can be several meV off.", "The crystal's relaxation began in space group P1 with 15 atoms in the primitive cell, and ended within 0.03 Å of the higher symmetry of space group C2.", "One compound that might be among its lowest competing phases, Ba₁₇U₁₁O₄₂ (from the Materials Project, space group P-1, with 70 atoms in its primitive cell), went uncalculated, so the energy above the hull may be too low.", "Spins are opposed in all of the U–U pairs at 4.37 Å and in all at 4.40 Å. The spins form alternating (001) layers, 2.5 to 5.2 Å apart. The pairs that O bridges at over 140° are U–O–U at 4.37 Å (158°) and 4.40 Å (155°), all opposed.", "This is the lowest state found from ten collinear starts. The list's distances and energies, per U, are from rougher runs with fewer k-points, on the structure relaxed from parallel spins. With the two compared states relaxed and with the full k-points, this state lies 5.4 meV per U below parallel spins. The list leaves out further states, from −3.5 up.", "The electrons with a U may settle in several states, and this is the lowest that a search found in this cell."]}}